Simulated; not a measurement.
{"material": "amorphous Zr₄₇Mg₃₀Ti₂₃ oxide", "family": "amorphous high-κ oxides", "design": {"base": "Zr", "second": "Mg", "second_percent": 30, "third": "Ti", "third_percent": 23, "fourth": null, "fourth_percent": 0, "nitrogen": 0}, "nominal_atomic_percent": {"Mg": 11.11, "O": 62.96, "Ti": 8.52, "Zr": 17.41}, "method": "One cell of this glass, which learned potentials quenched from the melt and DFT then relaxed. One cell's values scatter about the glass's. Springs kept the hot anions from pairing. So fast a quench leaves more disorder than a real glass has, and the composition may really crystallise or unmix. VASP then calculated the cells in r²SCAN+rVV10 at one k-point, without spin. A cell counts as relaxed if no force is over 0.15 eV/Å. A learned potential proposes how the ions follow a strain or a field, and directions in which it slides are pinned. That can leave one cell's modulus a fifth too high. The moduli are Voigt's averages, an upper bound. Neighbours are counted within 1.32 times the cation's usual distance to its three nearest anions, and their means are over the cations. The mean bond length averages each kind of bond's median. The formation energy is from the elements' crystals and molecules, whose runs had their own cutoff and k-meshes, with no correction. The electrons' responses are plain r²SCAN's. The spectrum is of independent electrons on a finer mesh, with the empty bands raised by HSE06's shift. Tauc's line is fitted where α is 30,000 to 200,000 per cm, and no gap is given where it ends well below the cells' lowest transitions. The index is at 633 nm, from ε∞ in a finite field, with that spectrum's dispersion.", "check_against_measurements": {"summary": "Against measurements on dense films and bulk glasses of oxides and oxynitrides, this method's mean error, and its root-mean-square error in a change, were: density 1% low and 5% (45 cases); Young's modulus 18% low and 21% (29 cases); index 1% high and 3% (34 cases); dielectric constant κ 3% low and 37% (76 cases); Tauc gap 13% low and 23% (31 cases, and 1 with no value). Over amorphous materials of all sorts, they were 1% high and 2% for 50 bond lengths, and 1% high and 13% for 53 coordination numbers. No formation energy or thermal conductivity was compared.", "properties": {"density": {"bar": "met", "least_change_taken_as_resolved": "12%"}, "Young's modulus": {"bar": "missed, with an error in a change of 21% (23% among films), against a bar of 11% and 64% for predicting no change", "least_change_taken_as_resolved": "26%"}, "refractive index": {"bar": "missed, with an error in a change of 4.1% among films, against a bar of 3.5% and 19% for predicting no change", "least_change_taken_as_resolved": "7%"}, "dielectric constant κ": {"bar": "missed, with an error in a change of 37% (45% among films), against a bar of 15% and 90% for predicting no change", "least_change_taken_as_resolved": "57%"}, "Tauc gap": {"bar": "missed, with an error in a change of 23%, against a bar of 9% and 39% for predicting no change", "least_change_taken_as_resolved": "26%"}, "mean bond length": {"bar": "missed, with an error in a change of 2.7% among films, against a bar of 2% and 22% for predicting no change", "least_change_taken_as_resolved": "4%"}, "mean coordination number": {"bar": "missed, with an error in a change of 13% (15% among films), against a bar of 10% and 69% for predicting no change", "least_change_taken_as_resolved": "17%"}}}, "known_limit": "In the comparison with measurements, five of nine films with much La or Zr had a calculated κ of 1.6 to 1.8 times the measured one, though two of LaLuO₃ had a third too little. So a rise in κ that comes from adding either may not be real.", "atoms_in_the_cell": {"Mg": 11, "O": 63, "Ti": 8, "Zr": 18}, "density_g_per_cm3": 4.568, "youngs_modulus_gpa": 129.997, "mean_coordination": 5.811, "mean_bond_length_angstrom": 2.072, "formation_energy_ev_per_atom": -3.415, "static_dielectric_constant": 18.048, "refractive_index": 2.109, "tauc_gap_ev": 4.44, "bulk_modulus_gpa": 116.835, "shear_modulus_gpa": 49.445, "electronic_dielectric_constant": 4.285, "hse06_gap_between_levels_at_gamma_ev": 4.362, "failures": [], "structure_from_the_learned_potential": {"cubic_cell_side_angstrom": 10.645, "positions_angstrom": {"Mg": [[2.367, 7.8, 8.207], [3.832, 1.364, 6.704], [7.838, 5.42, 6.524], [1.138, 3.869, 1.335], [1.277, 9.522, 10.129], [5.499, 3.384, 8.669], [1.221, 4.766, 4.441], [0.098, 1.535, 3.697], [9.296, 5.028, 9.71], [9.275, 9.498, 9.217], [6.452, 6.796, 4.047]], "O": [[7.623, 10.401, 5.112], [2.502, 10.206, 0.888], [8.88, 7.566, 8.975], [5.408, 1.228, 3.378], [10.216, 0.266, 5.155], [0.365, 8.56, 5.854], [5.662, 6.175, 2.287], [3.25, 7.451, 1.717], [3.972, 4.66, 8.064], [4.88, 10.574, 5.855], [10.541, 3.165, 4.942], [4.95, 0.102, 0.049], [3.731, 7.1, 6.838], [1.811, 6.142, 9.19], [7.403, 0.129, 1.861], [0.743, 8.148, 0.935], [5.683, 9.09, 8.146], [7.893, 2.548, 4.862], [7.497, 5.104, 4.54], [2.066, 4.135, 6.097], [10.156, 2.833, 2.251], [9.606, 3.031, 10.186], [8.462, 5.31, 1.895], [10.328, 5.532, 3.548], [7.297, 5.594, 10.034], [5.373, 8.224, 5.087], [10.231, 1.682, 7.497], [2.778, 5.155, 0.956], [1.262, 6.421, 6.803], [1.134, 3.496, 8.305], [1.555, 2.43, 0.027], [10.36, 8.367, 3.301], [5.228, 9.272, 2.295], [4.439, 1.626, 8.605], [2.736, 9.311, 6.853], [1.902, 1.332, 6.27], [1.696, 0.498, 8.909], [7.471, 9.51, 9.985], [2.454, 6.249, 4.076], [5.065, 3.762, 2.871], [3.804, 1.979, 1.383], [0.543, 8.747, 8.491], [4.254, 2.619, 5.276], [2.297, 3.816, 3.084], [9.403, 5.302, 7.706], [7.503, 2.955, 2.022], [4.968, 5.432, 4.94], [10.156, 0.223, 2.282], [2.443, 9.087, 3.917], [6.383, 6.584, 7.455], [0.228, 5.631, 0.582], [5.686, 7.983, 0.211], [2.982, 8.233, 9.98], [8.389, 7.853, 1.045], [10.078, 0.418, 10.195], [5.606, 3.456, 0.036], [9.223, 9.945, 7.269], [7.056, 1.414, 7.605], [8.653, 7.34, 5.868], [1.896, 0.931, 3.307], [7.273, 1.479, 10.406], [7.462, 8.488, 3.401], [6.222, 4.079, 6.833]], "Ti": [[0.864, 2.781, 6.48], [1.97, 6.684, 0.312], [0.239, 2.015, 9.419], [7.042, 8.983, 1.412], [4.091, 8.788, 0.826], [4.677, 8.942, 6.635], [2.151, 4.94, 7.809], [4.981, 5.636, 6.758]], "Zr": [[9.134, 9.005, 4.795], [0.694, 10.339, 6.985], [6.63, 4.806, 1.152], [5.873, 1.747, 1.361], [10.046, 7.198, 7.343], [3.154, 1.192, 10.261], [3.422, 2.158, 3.393], [6.913, 7.496, 9.263], [1.209, 9.718, 2.501], [3.76, 5.49, 2.73], [8.496, 1.153, 6.305], [6.0, 3.467, 4.774], [2.202, 7.768, 5.311], [6.289, 0.298, 9.1], [9.895, 6.854, 1.947], [9.007, 1.445, 1.088], [8.953, 4.036, 3.476], [5.94, 10.0, 4.08]]}}, "structure_relaxed_by_dft": {"cubic_cell_side_angstrom": 10.626, "positions_angstrom": {"Mg": [[2.372, 7.787, 8.196], [3.848, 1.373, 6.695], [7.826, 5.412, 6.507], [1.127, 3.864, 1.34], [1.262, 9.514, 10.107], [5.496, 3.387, 8.664], [1.218, 4.773, 4.451], [0.097, 1.53, 3.689], [9.269, 4.993, 9.697], [9.252, 9.48, 9.189], [6.438, 6.783, 4.029]], "O": [[7.614, 10.396, 5.109], [2.484, 10.197, 0.88], [8.858, 7.552, 8.946], [5.426, 1.273, 3.423], [10.209, 0.271, 5.14], [0.361, 8.548, 5.837], [5.645, 6.191, 2.274], [3.22, 7.446, 1.717], [3.967, 4.642, 8.059], [4.861, 10.551, 5.845], [10.531, 3.159, 4.934], [4.928, 0.093, 0.042], [3.732, 7.079, 6.837], [1.794, 6.132, 9.164], [7.37, 0.12, 1.883], [0.727, 8.131, 0.919], [5.676, 9.078, 8.134], [7.899, 2.554, 4.851], [7.478, 5.096, 4.521], [2.087, 4.13, 6.085], [10.145, 2.823, 2.244], [9.588, 3.012, 10.167], [8.451, 5.287, 1.879], [10.317, 5.523, 3.539], [7.26, 5.566, 10.006], [5.348, 8.206, 5.057], [10.234, 1.682, 7.485], [2.754, 5.145, 0.96], [1.266, 6.404, 6.776], [1.149, 3.472, 8.287], [1.556, 2.439, 0.032], [10.354, 8.341, 3.3], [5.201, 9.278, 2.294], [4.442, 1.63, 8.588], [2.731, 9.29, 6.839], [1.926, 1.331, 6.244], [1.709, 0.499, 8.889], [7.454, 9.489, 9.967], [2.452, 6.245, 4.076], [5.055, 3.763, 2.838], [3.789, 1.932, 1.419], [0.551, 8.729, 8.47], [4.241, 2.638, 5.281], [2.278, 3.814, 3.091], [9.402, 5.274, 7.689], [7.488, 2.945, 2.029], [4.951, 5.427, 4.912], [10.123, 0.214, 2.278], [2.447, 9.085, 3.909], [6.37, 6.569, 7.424], [0.218, 5.615, 0.577], [5.662, 7.975, 0.209], [2.973, 8.218, 9.963], [8.355, 7.823, 1.029], [10.074, 0.401, 10.176], [5.577, 3.431, 0.052], [9.215, 9.928, 7.25], [7.053, 1.41, 7.588], [8.644, 7.317, 5.856], [1.884, 0.925, 3.305], [7.259, 1.463, 10.397], [7.446, 8.467, 3.403], [6.214, 4.063, 6.807]], "Ti": [[0.883, 2.775, 6.461], [1.957, 6.677, 0.308], [0.248, 2.005, 9.396], [7.022, 8.964, 1.407], [4.074, 8.788, 0.829], [4.676, 8.906, 6.617], [2.152, 4.927, 7.796], [4.972, 5.601, 6.731]], "Zr": [[9.118, 8.992, 4.795], [0.721, 10.324, 6.967], [6.605, 4.794, 1.165], [5.857, 1.743, 1.379], [10.04, 7.181, 7.328], [3.149, 1.204, 10.249], [3.395, 2.165, 3.407], [6.896, 7.478, 9.244], [1.202, 9.697, 2.497], [3.74, 5.5, 2.726], [8.501, 1.17, 6.293], [5.994, 3.443, 4.739], [2.196, 7.765, 5.3], [6.265, 0.301, 9.079], [9.866, 6.839, 1.944], [8.987, 1.44, 1.082], [8.942, 4.019, 3.474], [5.935, 10.004, 4.079]]}}, "run_times": ["melt and quench on the learned potential PET-MAD-S 1.6 (with VASP's single points, to correct its pressure), 6 runs (97 to 100 atoms): 5,232 to 6,647 s each on 4 vCPUs (AMD EPYC).", "r²SCAN+rVV10 relaxation in VASP, 6 runs (97 to 100 atoms): 286 to 2,197 s each on 16 vCPUs (AMD EPYC, Intel Xeon).", "r²SCAN response to a field in VASP, 4 runs (97 to 100 atoms): 1,408 to 1,925 s each on 16 vCPUs (AMD EPYC).", "r²SCAN+rVV10 force constants in VASP, 4 runs (97 to 100 atoms): 672 to 943 s each on 16 vCPUs (AMD EPYC).", "r²SCAN+rVV10 elastic constants in VASP, 6 runs (97 to 100 atoms): 944 to 1,512 s each on 16 vCPUs (AMD EPYC, Intel Xeon).", "HSE06 levels in VASP, 4 runs (97 to 100 atoms): 258 to 311 s each on 16 vCPUs (AMD EPYC).", "r²SCAN optical spectrum in VASP, 4 runs (97 to 100 atoms): 739 to 1,070 s each on 16 vCPUs (AMD EPYC, Intel Xeon)."]}